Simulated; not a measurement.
{"formula": "RbPH2Cl8", "space_group": "P-1", "property": "orbital make-up of the electronic states", "method": {"name": "r²SCAN+rVV10, with Löwdin's projections of the states", "program": "our DFT code", "known_error": "In our tests on 61 crystals, our DFT code and VASP agreed within 0.05 eV on a centre and 1 point on a share nine times in ten, but another choice of orbitals often changes a share by 10 to 60% of itself, and typically moves a centre by 0.1 eV, or by 0.3 for an early metal's d and 0.7 for a metal's p."}, "notes": ["Our DFT code projects the states on free atoms' orbitals, made orthogonal by Löwdin's method, and our own script averages over energy, so counts and shares are approximate.", "A shell's centre is the mean energy of the middle 80% of its filled states, over all its element's atoms, and its marks are the means around their 10% and 90% points. Its count includes its share of the bonds, so a formally empty shell has one too.", "Energies are from the valence-band top, and states are counted down to −12 eV, or −17 for Rb 4p, P 3p and Cl 3p. A shell may have gaps between its marks, so its centre is a mean and needn't be a level. Weight in a distant band can pull a mark far out, and the centre too.", "The shares of the highest filled and the lowest empty state are means over any states that are degenerate with them. Those within 0.3 eV can differ, since a flatter band nearby can outweigh that state.", "The rest of the states lies in shells that aren't named, such as most elements' outer s, or in no orbital, as between the atoms. At the lowest empty state it is so large that the named shells are a poor description. Most metals' empty p shells aren't projected on, so their neighbours' counts and shares take in part of that weight.", "These states are calculated without spin–orbit coupling, which would split Rb 4p.", "The remaining notes are on the crystal's structure and ground state.", "The gap of a halide in r²SCAN+rVV10 is typically 25 to 35% too narrow, by our tests."], "caution": "The crystal's structure or ground state is in some doubt; see the notes after the results.", "values": {"filled_shells": {"Rb 4p": {"electrons_per_atom": 6.0, "centre_eV": -8.77, "lower_mark_eV": -8.8, "upper_mark_eV": -8.7}, "P 3p": {"electrons_per_atom": 2.6, "centre_eV": null, "lower_mark_eV": null, "upper_mark_eV": -5.0}, "H 1s": {"electrons_per_atom": 0.4, "centre_eV": -5.24, "lower_mark_eV": -5.6, "upper_mark_eV": -4.7}, "Cl 3p": {"electrons_per_atom": 5.3, "centre_eV": -1.92, "lower_mark_eV": -5.2, "upper_mark_eV": -0.4}}, "shares_within_0.3_eV_of_the_valence_band_top_percent": {"Cl 3p": 100}, "shares_within_0.3_eV_of_the_conduction_band_bottom_percent": {"Cl 3p": 61, "the rest": 39}, "shares_of_the_highest_filled_state_percent": {"Cl 3p": 100}, "shares_of_the_lowest_empty_state_percent": {"Cl 3p": 58, "the rest": 42}}, "structure": {"cell": {"a": 6.086, "b": 6.193, "c": 7.589, "alpha": 74.53, "beta": 83.72, "gamma": 83.23}, "sites": [["Rb", "1a", 0, 0, 0], ["P", "1g", 0, 0.5, 0.5], ["H", "2i", 0.3913, 0.2112, 0.2759], ["Cl", "2i", 0.0959, 0.5413, 0.7544], ["Cl", "2i", 0.1999, 0.1765, 0.5463], ["Cl", "2i", 0.2811, 0.6663, 0.3562], ["Cl", "2i", 0.4594, 0.2092, 0.1075]], "relaxed_in": "r²SCAN+rVV10", "starting_structure": "a calculated one from the Alexandria database"}, "ground_state": {"method": "r²SCAN+rVV10", "program": "our DFT code", "energy_above_hull_meV_per_atom": 23, "magnetic_order": "none"}, "notes_on_the_results": {"notes": ["Part of P 3p lies far down, among the s bands, which pull its lower mark down to −14.8 eV, and can pull its centre too, which comes out at −8.35 eV, so neither is given as a value.", "The highest energy at which Rb 4p holds most of the states is −8.65 eV, and the next band begins 3.00 eV above that.", "The remaining notes are on the crystal's structure and ground state.", "The crystal's strongest bonds, judged by their lengths, formed layers before its relaxation, and now form a three-dimensional network."]}, "run_times": {"this_property": ["Our DFT code, r²SCAN+rVV10 single point with density of states (12 atoms, 80 k-points, 720-point k-mesh for the density of states): 52 s on 16 vCPUs (Intel Xeon)."]}}